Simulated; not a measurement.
{"formula": "AgI", "space_group": "P4/nmm", "property": "phonon spectrum", "method": {"name": "harmonic phonons by finite displacements in r²SCAN+rVV10", "program": "The DFT code for the forces and phonopy 4.13 for the interpolation, with our own scripts for the force constants and sums", "known_error": "In our tests of r²SCAN on insulators without moments, the highest optical frequency at Γ, without any longitudinal shift, was typically 1.3% from the measured one (91 crystals) and the entropy at 298 K 1.2% (62), with nine in ten within about 6 and 4%, but one soft polar mode was 30% too low."}, "notes": ["The force constants are from frozen waves at 10 distinct wavevectors, on a superlattice that is at least 17 Å across.", "The LO–TO splitting is from Born charges and ε∞ found by perturbation theory with r²SCAN.", "The optical frequencies at Γ are without the shift of the longitudinal modes.", "The sums over the modes are given whether or not the crystal survives to each temperature, and leave out anharmonicity and thermal expansion.", "An instability between the calculated wavevectors could be missed, as could a weak one to a uniform strain.", "The Debye temperature is that of a Debye spectrum with the same mean frequency, and can lie far from the usual one, which rests on the sound waves.", "The dispersion's lines are in the reciprocal axes of the conventional cell, and run from Γ up to the wave that doubles the primitive cell. A point with * is interpolated, which is least sure for the lowest branches, and can make a real mode imaginary. At ζ = 0 the longitudinal modes have their shift for that direction.", "The values leave out spin–orbit coupling.", "The remaining notes are on the crystal's structure and ground state.", "r²SCAN+rVV10 puts Cu's and Ag's filled d levels too high, so such a compound's gap is typically 1 to 2 eV too narrow, and can close.", "With spin–orbit coupling a gap in r²SCAN+rVV10 is usually too narrow, so it needn't be nearer the real one than the gap without."], "structure": {"origin_choice": 2, "cell": {"a": 4.394, "c": 6.44}, "sites": [["Ag", "2a", 0.75, 0.25, 0], ["I", "2c", 0.25, 0.25, 0.2912]], "relaxed_in": "r²SCAN+rVV10", "starting_structure": "a calculated one from the Materials Project"}, "values": {"has_imaginary_modes": false, "highest_frequency_cm-1": 139, "optical_frequencies_at_gamma_cm-1": [31, 31, 67, 67, 73, 105, 105, 119, 124], "highest_longitudinal_frequency_at_gamma_cm-1": 135, "frequencies_at_zone_boundary_cm-1": {"R": [21, 21, 25, 25, 54, 54, 88, 88, 112, 112, 125, 125], "X": [22, 22, 37, 37, 52, 52, 88, 88, 110, 110, 126, 126], "Z": [23, 23, 24, 24, 30, 74, 74, 74, 102, 102, 111, 139], "M": [26, 26, 33, 33, 50, 50, 104, 104, 111, 111, 130, 130], "A": [36, 36, 36, 36, 50, 50, 98, 98, 115, 115, 130, 130]}, "dispersion_cm-1": {"(ζ, 0, 0)": {"ζ = 0": [0, 0, 0, 31, 31, 67, 73, 92, 105, 105, 119, 124], "ζ = 1/8*": [4, 11, 21, 30, 36, 69, 71, 93, 104, 106, 121, 124], "ζ = 1/4*": [11, 23, 28, 34, 43, 65, 75, 97, 101, 110, 123, 125], "ζ = 3/8*": [18, 25, 32, 39, 48, 58, 81, 95, 105, 112, 125, 126], "ζ = 1/2": [22, 22, 37, 37, 52, 52, 88, 88, 110, 110, 126, 126]}, "(ζ, ζ, 0)": {"ζ = 0": [0, 0, 0, 31, 31, 67, 73, 92, 105, 105, 119, 124], "ζ = 1/8*": [15, 16, 25, 32, 38, 59, 84, 90, 104, 106, 122, 125], "ζ = 1/4": [25, 25, 33, 38, 48, 54, 94, 97, 103, 109, 125, 126], "ζ = 3/8*": [26, 28, 32, 37, 50, 52, 101, 104, 107, 110, 128, 129], "ζ = 1/2": [26, 26, 33, 33, 50, 50, 104, 104, 111, 111, 130, 130]}, "(0, 0, ζ)": {"ζ = 0": [0, 0, 0, 31, 31, 67, 67, 73, 105, 105, 119, 135], "ζ = 1/8*": [9, 9, 10, 30, 30, 68, 68, 73, 105, 105, 118, 135], "ζ = 1/4*": [16, 16, 20, 28, 28, 71, 71, 73, 104, 104, 115, 137], "ζ = 3/8*": [21, 21, 25, 25, 27, 73, 73, 74, 102, 102, 112, 139], "ζ = 1/2": [23, 23, 24, 24, 30, 74, 74, 74, 102, 102, 111, 139]}}, "density_of_states": {"bin_width_cm-1": 10, "percent_of_modes": [0, 3, 16, 15, 4, 9, 2, 2, 4, 10, 11, 9, 11, 3]}, "mean_frequency_cm-1": 72, "mean_frequency_by_element_cm-1": {"Ag": 63, "I": 82}, "debye_temperature_of_the_mean_frequency_K": 139, "widest_gap_cm-1": 0, "zero_point_energy_meV_per_atom": 13.4, "vibrational_free_energy_meV_per_atom": {"50 K": 10, "100 K": -2, "200 K": -43, "298 K": -95, "600 K": -300, "1000 K": -632}, "vibrational_entropy_J_per_K_mol_atoms": {"50 K": 16.0, "100 K": 29.9, "200 K": 46.2, "298 K": 56.0, "600 K": 73.3, "1000 K": 86.0}, "isochoric_heat_capacity_J_per_K_mol_atoms": {"50 K": 17.2, "100 K": 22.4, "200 K": 24.2, "298 K": 24.6, "600 K": 24.9, "1000 K": 24.9}, "isochoric_specific_heat_at_298_K_J_per_g_K": 0.21, "mean_on_site_force_constant_N_per_m": {"Ag": 33, "I": 61}, "rms_displacement_along_one_axis_at_298_K_Å": {"Ag": 0.221, "I": 0.186}, "rms_displacement_along_one_axis_at_0_K_Å": {"Ag": 0.06, "I": 0.05}, "rms_displacement_by_axis_at_298_K_Å": {"Ag": {"c": 0.223, "perpendicular to c": 0.22}, "I": {"c": 0.183, "perpendicular to c": 0.187}}}, "measured": ["Measured on AgI (phase not stated): Debye temperature 134 K.", "Measured on AgI (zincblende, F-43m): Debye temperature 134 K.", "Measured on AgI (phase not stated): heat capacity 56.82 J/(mol K) (298 K).", "Measured on AgI (phase not stated): heat capacity 54.43 J/(mol K), or 27.21 J/(K·mol of atoms) (298 K).", "Measured on AgI (β, P63mc): heat capacity 56.8 J/(mol K) (single crystal).", "Measured on AgI (P63mc): highest zone-centre phonon 112 cm⁻¹ (nanostructure, Raman scattering).", "Measured on AgI (phase not stated): standard entropy 115.5 J/(mol K) (298 K).", "Measured on AgI (II): standard entropy 27.3 cal/(mol K), or 57.1 J/(K·mol of atoms) (298 K).", "Measured on AgI (β, P63mc): zone-centre LO phonon 124 cm⁻¹ (single crystal, 80 K, A1, Raman).", "Measured on AgI (β, wurtzite, P63mc): zone-centre LO phonon 124 cm⁻¹ (single crystal, A1)."], "ground_state": {"method": "r²SCAN+rVV10", "program": "dft", "energy_above_hull_meV_per_atom": 0, "magnetic_order": "none"}, "notes_on_the_results": {"notes": ["The zone's boundary is listed only where a wave doubles the cell. The softest mode there has 51% of its kinetic energy on Ag and 49% on I, and moves the atoms mostly perpendicular to c. Ag moves furthest.", "The spectrum has no gap wider than 6 cm⁻¹."]}, "run_times": {"this_property": ["r²SCAN+rVV10 single point, 5 runs (4 atoms, 256 k-points): 16 to 61 s each on 4 vCPUs (Intel Xeon), summing to 3.9 min.", "r²SCAN+rVV10 single point, 21 runs: from 9 s (8 atoms, 128 k-points) to 47 s (16 atoms, 64 k-points) on 16 vCPUs, summing to 7.7 min.", "r²SCAN DFPT permittivity and Born charges with their ground state (4 atoms, 108 k-points, further k-points of its own for the field's response): 62 s on 4 vCPUs (Intel Xeon).", "phonopy, phonon spectrum and thermal properties from given force constants (4 atoms): 2 s on 4 vCPUs (Intel Xeon).", "phonopy, phonon density of states from given force constants (4 atoms): 1 s on 4 vCPUs (Intel Xeon).", "phonopy, phonon dispersion from given force constants (4 atoms): 1 s on 4 vCPUs (Intel Xeon).", "Together these used 2.4 vCPU-hours."]}}